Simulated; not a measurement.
{"formula": "Sr3Zn2Al4", "space_group": "P-6m2", "property": "electric field gradients and quadrupole couplings", "method": {"name": "r²SCAN", "program": "dft", "known_error": "In our tests on 74 crystals, 83 quadrupole couplings of various elements lay typically 10% from the measured ones, and within 25% four times in five, though small ones can be far off."}, "notes": ["The gradients are for atoms at rest. Vzz is the tensor's principal value of largest size. A coupling is the size of eQVzz/h, for the isotope's tabulated quadrupole moment Q (Stone, IAEA, INDC(NDS)-0833, 2021). A site's number counts its element's sites in the structure's order."], "values": {"sites": {"Sr1": {"Vzz_1e21_V_per_m2": -0.37, "asymmetry": 0.0, "isotope": "87Sr", "quadrupole_coupling_size_MHz": 2.69, "highest_NQR_line_MHz": 0.449}, "Sr2": {"Vzz_1e21_V_per_m2": null}, "Sr3": {"Vzz_1e21_V_per_m2": null}, "Zn1": {"Vzz_1e21_V_per_m2": 7.27, "asymmetry": 0.0, "isotope": "67Zn", "quadrupole_coupling_size_MHz": 21.5, "highest_NQR_line_MHz": 6.44}, "Zn2": {"Vzz_1e21_V_per_m2": 9.24, "asymmetry": 0.0, "isotope": "67Zn", "quadrupole_coupling_size_MHz": 27.3, "highest_NQR_line_MHz": 8.18}, "Zn3": {"Vzz_1e21_V_per_m2": 10.5, "asymmetry": 0.0, "isotope": "67Zn", "quadrupole_coupling_size_MHz": 31.0, "highest_NQR_line_MHz": 9.29}, "Al1": {"Vzz_1e21_V_per_m2": 2.44, "asymmetry": 0.0, "Vzz_axis": "along c", "isotope": "27Al", "quadrupole_coupling_size_MHz": 8.64, "highest_NQR_line_MHz": 2.59}, "Al2": {"Vzz_1e21_V_per_m2": 3.11, "asymmetry": 0.0, "Vzz_axis": "along c", "isotope": "27Al", "quadrupole_coupling_size_MHz": 11.0, "highest_NQR_line_MHz": 3.31}, "Al3": {"Vzz_1e21_V_per_m2": 2.37, "asymmetry": 0.0, "Vzz_axis": "along c", "isotope": "27Al", "quadrupole_coupling_size_MHz": 8.41, "highest_NQR_line_MHz": 2.52}, "Al4": {"Vzz_1e21_V_per_m2": 2.87, "asymmetry": 0.0, "Vzz_axis": "along c", "isotope": "27Al", "quadrupole_coupling_size_MHz": 10.2, "highest_NQR_line_MHz": 3.05}, "Al5": {"Vzz_1e21_V_per_m2": 3.07, "asymmetry": 0.0, "Vzz_axis": "along c", "isotope": "27Al", "quadrupole_coupling_size_MHz": 10.9, "highest_NQR_line_MHz": 3.27}}}, "structure": {"cell": {"a": 4.599, "c": 25.915}, "sites": [["Sr", "2g", 0, 0, 0.0799], ["Sr", "2g", 0, 0, 0.253], ["Sr", "2g", 0, 0, 0.4132], ["Zn", "1c", "1/3", "2/3", 0], ["Zn", "1e", "2/3", "1/3", 0], ["Zn", "2h", "1/3", "2/3", 0.3337], ["Al", "1d", "1/3", "2/3", 0.5], ["Al", "1f", "2/3", "1/3", 0.5], ["Al", "2h", "1/3", "2/3", 0.1638], ["Al", "2i", "2/3", "1/3", 0.1684], ["Al", "2i", "2/3", "1/3", 0.3324]], "relaxed_in": "r²SCAN", "starting_structure": "a calculated one from the Alexandria database"}, "ground_state": {"method": "r²SCAN", "program": "dft", "energy_above_hull_meV_per_atom": 46, "magnetic_order": "none"}, "notes_on_the_results": {"notes": ["In 10²¹ V/m², Vzz comes out as +0.28 (asymmetry 0.00) at Sr2 and +0.41 (asymmetry 0.00) at Sr3. That isn't given as a value, since it changes much with the k-points.", "By Löwdin's projections, Al2's p orbital along the axis of Vzz holds 0.72 electrons, and the two across it 0.79 each on average; Al4's p orbital along the axis of Vzz holds 0.76 electrons, and the two across it 0.79 each on average; Al5's p orbital along the axis of Vzz holds 0.75 electrons, and the two across it 0.99 each on average. These counts move charge from anions to cations, so they compare only between sites with like neighbours, and to about 0.03 electron. In our tests such counts followed large changes of a gradient, but not always those of about 10%.", "At Sr1, Zn1, Zn2 and Zn3, a coarser mesh of k-points may change the gradient by up to a quarter, or by 0.04 × 10²¹ V/m² where it is small."]}, "run_times": {"this_property": ["r²SCAN single point with electric field gradients, 2 runs (18 atoms): 14 s (242 k-points) and 19 s (588 k-points) on 16 vCPUs (AMD EPYC).", "r²SCAN single point (18 atoms, 242 k-points): 15 s on 16 vCPUs (AMD EPYC).", "Together these used 13 vCPU-minutes."]}}